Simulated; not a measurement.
{"formula": "BaTiO3", "space_group": "C222_1", "property": "point defect", "of": {"defect": "O vacancy", "site": ["O", "4b", 0, 0.5208, 0.25]}, "method": {"name": "DD-RSH-CAM supercell at one k-point, with the atoms held where r²SCAN left them after a search in PBEsol, and corrected for its size", "program": "VASP 6.6.1, with our DFT code for the band gap and the permittivities, and pydefect 0.10.1 for the correction", "known_error": "Seven anion vacancies' levels were 0.2 eV from measured ones on average."}, "notes": ["The remaining notes are on the crystal's structure and ground state.", "The crystal lies 6 meV per atom above another structure of this formula, a measured one (COD 9016624) in space group R3m.", "A real form can lie above another if it is made at high pressure or temperature. DFT can also misrank two forms, as r²SCAN puts rutile above anatase, and hcp Co above bcc.", "The gap in r²SCAN is typically 20 to 30% too narrow, by our tests."], "caution": "Some of these results are doubtful; see the notes after them.", "values": {"stable_charges": null, "transition_levels": null}, "structure": {"cell": {"a": 5.764, "b": 9.914, "c": 13.987}, "sites": [["Ba", "4b", 0, 0.0009, 0.25], ["Ba", "8c", 0.0146, 0.3343, 0.0966], ["Ti", "4a", 0.0271, 0, 0], ["Ti", "8c", 0.0237, 0.3314, 0.8461], ["O", "4b", 0, 0.5208, 0.25], ["O", "8c", 0.0004, 0.1644, 0.9196], ["O", "8c", 0.2244, 0.2557, 0.7532], ["O", "8c", 0.2473, 0.0822, 0.0806], ["O", "8c", 0.2489, 0.0844, 0.4191]], "relaxed_in": "r²SCAN", "starting_structure": "a calculated one from the Materials Project"}, "ground_state": {"method": "r²SCAN", "program": "our DFT code", "energy_above_hull_meV_per_atom": 6, "magnetic_order": "none"}, "notes_on_the_results": {"notes": ["Charges from +2 to 0 were calculated, in a supercell of 90 atoms whose images lie 9.9 Å apart. There, at one mean-value k-point, away from Γ, VASP relaxed seven defect structures with PBEsol, and then, with r²SCAN, the best at each charge that the defect held. A relaxation stops, often at its first step in the second functional, once it is predicted to gain under 4 meV more in the first or 8 meV in the second, and that gain is counted. One that runs out of steps may have up to 50 meV left. The size correction (after Kumagai and Oba) uses a static permittivity taken as 29 to over 200 by axis. In our DFT code's perturbation theory with r²SCAN a polar vibration is too near zero in frequency to fix the permittivity, and that vibration is taken as real and very soft. Of three sites it is on the one that is lowest at a charge of +2, by 0.79 and 0.82 eV in PBEsol. Its other charges were started only there, and on another site its levels may differ. Of the five sites that O has, only three were calculated.", "VASP then ran DD-RSH-CAM on two of the defect's structures and on the perfect cell, with the atoms held. Those are the states that were stable in r²SCAN or might become so, and the hybrid hasn't tested any other charge. The valence-band top is the perfect cell's highest level, moved by r²SCAN's step from its k-point to the true top, and the gap of 4.6 eV is DD-RSH-CAM's by our DFT code. DD-RSH-CAM's share of exact exchange falls from 100% at short range to 19% at long range, which is the inverse of the crystal's electronic permittivity, and is half way between at 0.3 Å. Where a band edge is made of d levels whose shell isn't full, DD-RSH-CAM's gap can be far too wide: by 1 to 3 eV in the monoxides from MnO to NiO (Liu et al., 2020, J. Phys.: Condens. Matter 32, 015502). In our tests it is 0.7 eV too wide in TiO₂, whose shell is empty, and in LiCoO₂, whose cobalt has no moment, it is 6.5 eV where HSE06 gives 4.2.", "Its levels in DD-RSH-CAM aren't settled, since at a charge of +1 a carrier has a wide orbital, which in so small a cell gains up to 0.3 eV too much by exchange with itself.", "Counting from the valence-band top, the study from r²SCAN's energies, in HSE06's gap of 3.6 eV, has (+2/+1) shallow, under 0.01 eV from the conduction-band bottom by a hydrogen-like model; (+1/0) shallow, under 0.01 eV from the conduction-band bottom by a hydrogen-like model.", "These further numbers aren't settled. By DD-RSH-CAM's own states, at +2 and +1, (+2/+1) lies 0.46 eV below the conduction-band bottom. The energy of so spread an electron depends on the cell. At its one k-point, the perfect crystal's lowest empty level lies 0.11 eV above the conduction-band bottom, and the electron gains up to 0.32 eV by exchange with itself."]}, "run_times": {"this_property": ["Our DFT code, r²SCAN DFPT permittivity and Born charges with their ground state (30 atoms, 48 k-points, further k-points of its own for the field's response): 50 s on 16 vCPUs (AMD EPYC).", "Our DFT code, RPA@r²SCAN dielectric matrix at one q-point with its ground state (30 atoms, 3 k-points, 1,667 empty bands, 150 eV screening cutoff): 82 s on 16 vCPUs (AMD EPYC).", "Our DFT code, DD-RSH-CAM single point (30 atoms, 32 k-points): 3.5 min on 16 vCPUs (AMD EPYC).", "Our DFT code, r²SCAN single point (30 atoms, 24 k-points): 22 s on 4 vCPUs (AMD EPYC).", "Our DFT code, HSE06 single point (30 atoms, 32 k-points): 3.1 min on 16 vCPUs (AMD EPYC).", "Our DFT code, r²SCAN single point with band energies (30 atoms, 75 k-points, bands at 4 k-points): 14 s on 16 vCPUs (AMD EPYC).", "Our DFT code, r²SCAN DFPT Γ-point phonons, permittivity and Born charges with their ground state (30 atoms, 48 k-points, further k-points of its own for the field's response): 2.5 min on 16 vCPUs (AMD EPYC).", "Our DFT code, r²SCAN DFPT Γ-point phonons with their ground state (30 atoms, 192 k-points): 8.7 min on 16 vCPUs (AMD EPYC).", "pydefect, finite-size charge corrections, 9 runs: 2 to 4 s each on 4 vCPUs, summing to 27 s.", "Its runs, timed or not, include those on the perfect crystal, and the semilocal search for the defect's structures."]}}